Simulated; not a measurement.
{"reaction": "[Ti(OH)₄(H₂O)₂] + C₄H₇NO₄ ⇌ [Ti(C₄H₆NO₄)(OH)₃(H₂O)] + 2 H₂O", "what": "Exchange of hydroxide, oxide or water for C₄H₇NO₄, to give Ti(IV) with 1 × L-aspartate, at a net charge of 0", "ligand": {"name": "L-aspartate", "as_a_neutral_molecule": "C₄H₇NO₄", "SMILES_without_its_movable_protons,_and_with_its_donors_numbered": "[NH2:1][C@@H](CC([O-:4])=[O:5])C([O-:2])=[O:3]"}, "about": "An equilibrium in water at 25 °C and infinite dilution, of the sort that decides what wet etches, cleans and polishes dissolve and keep in solution. A complex here has one central atom, and is given in its lowest form found, with whatever number of bound waters that has. Ions and ligands are crossed to fill series, so many of these species would really precipitate, polymerise or react further, or form too slowly to be seen, and none of that is considered.", "series": ["Exchange of hydroxide, oxide or water for C₄H₇NO₄, to give M(IV) with 1 × L-aspartate, at a net charge of 0", "Exchange of hydroxide, oxide or water for L, with a charge of 0, to give Ti(IV) with 1 × L, at a net charge of 0", "Exchange of hydroxide, oxide or water for C₄H₇NO₄, to give Ti(IV) with n × L-aspartate, at a net charge of 0", "Exchange of hydroxide, oxide or water for C₄H₇NO₄, to give Ti(IV) with 1 × L-aspartate, at a net charge of q"], "method": {"solvent": "There are two models of the water, both inside a continuum. The fuller one gives each solute 12 explicit outer waters, beyond any that are bound to its centre. The other has no outer waters. The continuum has no hydrogen bonds, and hydrates small or highly charged ions too weakly, so without outer waters a reaction that neutralises charge is often too favourable by many powers of ten.", "structures": "The learned potential OrbMol-v2, with a cheap continuum and corrections from DFT, searched the number of bound waters, the donors, the protons' places, the shape and the conformation. The lowest forms were then relaxed in B3LYP-D4 by PySCF, in C-PCM water with SMD's radii, with def2-SVP on H to F, def2-TZVP on heavier atoms (less the main groups' f functions), and diffuse functions on N, chalcogens and halogens. They were ranked by their free energy in ωB97M-V, the main method, less 8 kJ/mol for each bound water, which is our estimate of its gain from outer waters. The lowest was given outer waters, as were any close second and any likely form with one or two more bound waters, which may last only among outer ones. The lowest of those was then taken, by that method and the potential's vibrations, or by DFT's own where those were in doubt. It's used in every method. The model with no outer waters uses the form from which that cluster was begun, which needn't be its own lowest. Except under its clusters, a species is described below as it is with no outer waters.", "outer_waters": "The learned potential searched about 250 arrangements of the outer waters on that form, and B3LYP-D4 relaxed the whole of the likeliest cluster in which the solute keeps its protons and ligands. Its vibrations are from one-sided differences of DFT's forces, less the potential's estimate of their anharmonic error. A solute X has the chemical potential of X(H₂O)₁₂, less that of (H₂O)₁₂ at a twelfth of the liquid's concentration. One minimum so stands for the liquid's many arrangements. Bound waters may come off as it relaxes, which leaves more than 12 outer ones, and those further ones are subtracted at water's own chemical potential. The solute's conformation isn't searched again among the waters, so it may keep an inner hydrogen bond that they would really open. A free ligand, or an ion with only water's ligands, usually has the mean of two or three independent searches. Any CCSD(T) value with outer waters is ωB97M-V's, plus what CCSD(T) changes in the reaction without them, in which each proton is for this counted as H₃O⁺ less H₂O. There is none if a species has another form among the waters.", "free_energies": "All methods share the terms for nuclear motion: a rigid rotor with B3LYP-D4's unscaled harmonic vibrations, from differences of its forces, with Grimme's free-rotor entropy for modes under about 100 cm⁻¹. Small imaginary wavenumbers, which waters' nearly free turns often give, count as real. The terms include the spin's multiplicity and the symmetry number, which for a complex and its clusters is that of its donors on the nearest ideal polyhedron, halved if it's chiral and its ligand isn't. A linear complex has the whole molecule's, if that is larger. Other forms, conformers and orbital degeneracy aren't counted. Solutes are at 1 mol/L, and water is the pure liquid.", "stand_ins": "So it searched again, with a closed-shell element standing in for the centre, for the outer waters of [Ti(OH)₄(H₂O)₂], and for the outer waters of [Ti(C₄H₆NO₄)(OH)₃(H₂O)]. DFT relaxed both results with the real element, and the second was taken if it was clearly lower or a new form.", "open_forms": "Where one of the free ligand's lowest forms was closed by a hydrogen bond from an acidic OH, its open conformers were searched too, and the lowest was also given outer waters, unless it lay far higher.", "energies": "Final energies are single points by PySCF, in the def2-TZVPD basis with density fitting, in SMD's continuum of water at 25 °C, with SMD18's radii for Br and I and at least 2 Å for each metal. Elements past Kr have def2's scalar-relativistic core potentials, and there is no other relativity, no spin–orbit coupling and no counterpoise correction. The second continuum is C-PCM, with 1.2 times the van der Waals radii (1.32 Å for H, and at least 2.4 Å for metals) and no surface tensions. The values in a vacuum are on the same structures. There most ions with two or more negative charges don't bind their last electrons, which only the basis holds in. CCSD(T) is a composite estimate of its basis limit in a vacuum, with ωB97M-V's solvation energy added: Hartree–Fock in quadruple zeta, MP2's correlation extrapolated from triple and quadruple zeta (both by PySCF), and Psi4's DLPNO-CCSD(T) less its local MP2 in triple zeta, with its normal cut-offs, but for a tight one on pairs and looser ones on triples. The bases are jun-cc-pV(n+d)Z for H, B to F and Al to Cl, cc-pwCVnZ for the d block, and aug-cc-pwCVnZ less its highest diffuse shell for the heavier p block, with core potentials from Cu on. The d block's outer cores and the heavier p block's d shells are correlated, and other cores are frozen. On 14 small reactions of ours, the local approximation was 0.014 eV (0.6% of their mean size) from canonical CCSD(T) on average, and at most 0.04 eV (3%), and bound every complex a little too weakly. The local approximation can err more for a metal's oxo ions than for other species. On seven such reactions it was within 0.04 eV of canonical CCSD(T) for four, and off by 1.0, 2.2 and 2.3 powers of ten for the rest, the last being for HMnO₄'s pKa with no outer waters, which it puts at −2.0 against the canonical −4.3 (about 50% off).", "water": "With outer waters, a water molecule's chemical potential is the step from (H₂O)₁₂ to (H₂O)₁₃, by the means of about 16 searches of each. Without them, it's that of one molecule in the continuum, at 55.34 mol/L.", "properties": "Charges, spins and Wiberg's bond orders are of ωB97M-V's orbitals in SMD, in intrinsic atomic orbitals that are built on the free atoms' Hartree–Fock orbitals. The frontier levels are that calculation's too, where the lowest empty one is often a diffuse state, and the dipole is about the centre of mass.", "tests": "Of 464 species that were searched again with twice the starts, 13 came out over 14 kJ/mol lower with outer waters, which is 2.5 powers of ten in a constant, and 13 as much higher. The largest fall was 25 kJ/mol. Of 925 searches of outer waters on ions that had several, 1 ended over 25 kJ/mol above their middle one, or the lower of two. Such a stray is left out, but wouldn't be noticed in a complex with a ligand, which nearly always has only one. In 189 reactions with no outer waters, ωB97M-V/def2-QZVPPD was 2.9 kJ/mol from the main method on average (4.2% of their free energies' mean size). In 189 reactions with no outer waters, ωB97M-V by Psi4 was 0.9 kJ/mol from the main method on average (1.3% of their free energies' mean size).", "runs": "The runs below include those on rival forms, whose warnings needn't apply to the forms that are used."}, "results": [{"model": "with 12 outer waters", "equation": "[Ti(OH)₄(H₂O)₂] + C₄H₇NO₄ ⇌ [Ti(C₄H₆NO₄)(OH)₃(H₂O)] + 2 H₂O", "known_error": "We found too few measured constants of this sort to check it. As a rough guide, this is the check of our binding constants. Against 553 binding constants that were measured, or follow from measured constants, ωB97M-V's values with 12 outer waters were 2.5 powers of ten off on average (50% of their mean size), with a mean error of +1.8.", "scatter": "Independent searches of one solute's outer waters scatter by about 6 kJ/mol, which here is a standard deviation of about 1.4 in the value.", "log₁₀ K of exchange": {"ωB97M-V": 7.0, "PBE0-D3(BJ)": 7.1, "r²SCAN-D4": 5.8, "CCSD(T)": 7.6}, "agreement": "The 4 methods agree in sign, and span 1.8, or 26% of ωB97M-V's value. They share the structures and the model of the water, whose errors aren't in that spread."}, {"model": "with no outer waters", "equation": "[Ti(OH)₄(H₂O)₂] + C₄H₇NO₄ ⇌ [Ti(C₄H₆NO₄)(OH)₃(H₂O)] + 2 H₂O", "known_error": "We found too few measured constants of this sort to check it. As a rough guide, this is the check of our binding constants. Against 553 binding constants that were measured, or follow from measured constants, ωB97M-V's values with no outer waters were 9.3 powers of ten off on average (185% of their mean size), with a mean error of +9.3.", "log₁₀ K of exchange": {"ωB97M-V": 7.3, "PBE0-D3(BJ)": 6.5, "r²SCAN-D4": 5.0, "LC-ωPBE-D3(BJ)": 7.6, "CCSD(T)": 7.9}, "agreement": "The 5 methods agree in sign, and span 2.9, or 40% of ωB97M-V's value. They share the structures and the model of the water, whose errors aren't in that spread.", "in_another_continuum": {"ωB97M-V in C-PCM": 8.0}}], "free_energy's_parts_kJ_per_mol": {"ωB97M-V energy in a vacuum": -126.7, "ωB97M-V SMD solvation": 86.1, "B3LYP-D4 nuclear motion, with spin and symmetry": -1.0, "total with no outer waters": -41.6, "ωB97M-V change to the model with outer waters": 1.7, "total with 12 outer waters": -39.9}, "species": [{"species": "[Ti(OH)₄(H₂O)₂]", "spin": "singlet", "coordination_number": 6, "shape": "distorted octahedral", "opposite_each_other": ["H₂O and OH", "H₂O and OH", "OH and OH"], "bonds_to_the_centre": [{"donor": "OH", "B3LYP-D4_lengths_Å": [1.843, 1.851, 1.873, 1.9], "ωB97M-V_bond_orders": [0.96, 0.92, 0.86, 0.77]}, {"donor": "H₂O", "B3LYP-D4_lengths_Å": [2.32, 2.424], "ωB97M-V_bond_orders": [0.22, 0.17]}], "ωB97M-V_charges_e": {"Ti": 1.49, "OH, on average": -0.43, "H₂O, on average": 0.12}, "most_positive_proton": {"on": "O", "ωB97M-V_charge_e": 0.427, "B3LYP-D4_bond_length_Å": 0.97}, "ωB97M-V_levels_eV": {"highest filled": -10.737, "lowest empty": 0.595}, "ωB97M-V_dipole_D": 10.85, "ωB97M-V_SMD_solvation_energy_kJ_per_mol": -156.3, "CCSD_T1_diagnostic": 0.0224, "B3LYP-D4_zero_point_energy_kJ_per_mol": 260.5, "symmetry_number": 2, "searched": {"relaxations by the learned potential": 264, "constitutions ranked by DFT": 17, "forms that DFT began to relax": 7}, "other_forms": [{"form": "[Ti(OH)₄]", "spin": "singlet", "shape": "tetrahedral", "donors": {"OH": 4}, "free_energy_above_it_with_no_outer_waters_kJ_per_mol": {"ωB97M-V": -23.2, "PBE0-D3(BJ)": -31.7, "r²SCAN-D4": -17.3, "LC-ωPBE-D3(BJ)": -33.4}}, {"form": "[Ti(OH)₄(H₂O)]", "spin": "singlet", "shape": "trigonal bipyramidal", "donors": {"OH": 4, "H₂O": 1}, "free_energy_above_it_with_no_outer_waters_kJ_per_mol": {"ωB97M-V": -15.1, "PBE0-D3(BJ)": -18.9, "r²SCAN-D4": -11.7, "LC-ωPBE-D3(BJ)": -19.8}}], "forms_compared_with_outer_waters": {"about": "Each is from its own search, and as DFT left it. Their free energies are by ωB97M-V and the learned potential's vibrations, and are unsure by about 10 kJ/mol. ", "forms": [{"form": "[Ti(OH)₄(H₂O)₂]", "spin": "singlet", "shape": "octahedral", "donors": {"OH": 4, "H₂O": 2}, "free_energy_kJ_per_mol": 0}, {"form": "[Ti(OH)₄(H₂O)]", "spin": "singlet", "shape": "trigonal bipyramidal", "donors": {"OH": 4, "H₂O": 1}, "free_energy_kJ_per_mol": 0}, {"form": "[Ti(OH)₄]", "spin": "singlet", "shape": "tetrahedral", "donors": {"OH": 4}, "free_energy_kJ_per_mol": 4}]}, "its_clusters_with_outer_waters": [{"hydrogen_bonds_given_to_the_outer_waters": 8, "hydrogen_bonds_taken_from_them": 6, "ωB97M-V_charge_on_them_e": 0.03, "B3LYP-D4_bonds_to_the_centre_Å": {"OH": [1.845, 1.846, 1.859, 1.969], "H₂O": [2.232, 2.536]}, "ωB97M-V_chemical_potential_less_that_with_no_outer_waters_kJ_per_mol": 7.1}, {"hydrogen_bonds_given_to_the_outer_waters": 6, "hydrogen_bonds_taken_from_them": 6, "ωB97M-V_charge_on_them_e": 0.01, "B3LYP-D4_bonds_to_the_centre_Å": {"OH": [1.823, 1.834, 1.872, 1.958], "H₂O": [2.372, 2.415]}, "ωB97M-V_chemical_potential_less_that_with_no_outer_waters_kJ_per_mol": -1.8}]}, {"species": "C₄H₇NO₄", "spin": "singlet", "the_ligands'_movable_protons_are_on": {"amine N": 1, "carboxyl O (like atom 4)": 1}, "conformation": "closed by a hydrogen bond from an acidic OH to another of its oxygens", "most_positive_proton": {"on": "N", "ωB97M-V_charge_e": 0.391, "B3LYP-D4_bond_length_Å": 1.03}, "ωB97M-V_most_negative_donor's_charge_e": -0.69, "ωB97M-V_levels_eV": {"highest filled": -10.29, "lowest empty": 0.918}, "ωB97M-V_dipole_D": 14.92, "ωB97M-V_SMD_solvation_energy_kJ_per_mol": -193.2, "CCSD_T1_diagnostic": 0.0157, "B3LYP-D4_zero_point_energy_kJ_per_mol": 326.2, "symmetry_number": 1, "searched": {"relaxations by the learned potential": 660, "constitutions ranked by DFT": 9, "forms that DFT began to relax": 20}, "other_forms": [{"form": "C₄H₇NO₄", "spin": "singlet", "the_ligands'_movable_protons_are_on": {"amine N": 1, "carboxyl O (like atom 4)": 1}, "free_energy_above_it_with_no_outer_waters_kJ_per_mol": {"ωB97M-V": 5.0, "PBE0-D3(BJ)": 12.2, "r²SCAN-D4": 11.6, "LC-ωPBE-D3(BJ)": 8.9}}], "forms_compared_with_outer_waters": {"about": "Each is from its own search, and as DFT left it. Their free energies are by ωB97M-V and the learned potential's vibrations, and are unsure by about 10 kJ/mol. ", "forms": [{"form": "C₄H₇NO₄", "spin": "singlet", "the_ligands'_movable_protons_are_on": {"amine N": 1, "carboxyl O (like atom 4)": 1}, "conformation": "closed by a hydrogen bond from an acidic OH to another of its oxygens", "free_energy_kJ_per_mol": 0}, {"form": "C₄H₇NO₄", "spin": "singlet", "the_ligands'_movable_protons_are_on": {"amine N": 1, "carboxyl O (like atom 4)": 1}, "free_energy_kJ_per_mol": 0}]}, "its_clusters_with_outer_waters": [{"hydrogen_bonds_given_to_the_outer_waters": 3, "hydrogen_bonds_taken_from_them": 5, "ωB97M-V_charge_on_them_e": -0.1, "ωB97M-V_chemical_potential_less_that_with_no_outer_waters_kJ_per_mol": -1.3}, {"hydrogen_bonds_given_to_the_outer_waters": 3, "hydrogen_bonds_taken_from_them": 4, "ωB97M-V_charge_on_them_e": -0.03, "ωB97M-V_chemical_potential_less_that_with_no_outer_waters_kJ_per_mol": 0.1}, {"hydrogen_bonds_given_to_the_outer_waters": 2, "hydrogen_bonds_taken_from_them": 4, "ωB97M-V_charge_on_them_e": -0.03, "ωB97M-V_chemical_potential_less_that_with_no_outer_waters_kJ_per_mol": 0.1}]}, {"species": "[Ti(C₄H₆NO₄)(OH)₃(H₂O)]", "spin": "singlet", "coordination_number": 6, "shape": "distorted octahedral", "opposite_each_other": ["H₂O and OH", "OH and amine N of C₄H₆NO₄", "OH and carboxyl O (like atom 2) of C₄H₆NO₄"], "bonds_to_the_centre": [{"donor": "carboxyl O (like atom 2) of C₄H₆NO₄", "B3LYP-D4_lengths_Å": [2.019], "ωB97M-V_bond_orders": [0.48]}, {"donor": "amine N of C₄H₆NO₄", "B3LYP-D4_lengths_Å": [2.255], "ωB97M-V_bond_orders": [0.33]}, {"donor": "OH", "B3LYP-D4_lengths_Å": [1.837, 1.842, 1.851], "ωB97M-V_bond_orders": [0.97, 0.95, 0.93]}, {"donor": "H₂O", "B3LYP-D4_lengths_Å": [2.284], "ωB97M-V_bond_orders": [0.23]}], "ωB97M-V_charges_e": {"Ti": 1.46, "C₄H₆NO₄": -0.4, "H₂O": 0.09, "OH, on average": -0.39}, "the_ligands'_movable_protons_are_on": {"carboxyl O (like atom 4)": 1}, "most_positive_proton": {"on": "O", "ωB97M-V_charge_e": 0.44, "B3LYP-D4_bond_length_Å": 0.974}, "ωB97M-V_levels_eV": {"highest filled": -10.288, "lowest empty": 0.575}, "ωB97M-V_dipole_D": 17.52, "ωB97M-V_SMD_solvation_energy_kJ_per_mol": -201.9, "CCSD_T1_diagnostic": 0.0206, "B3LYP-D4_zero_point_energy_kJ_per_mol": 466.1, "symmetry_number": 1, "searched": {"relaxations by the learned potential": 264, "constitutions ranked by DFT": 32, "forms that DFT began to relax": 9}, "other_forms": [{"form": "[Ti(C₄H₅NO₄)(OH)₂(H₂O)]", "spin": "singlet", "shape": "octahedral", "donors": {"amine N of C₄H₅NO₄": 1, "carboxyl O (like atom 4) of C₄H₅NO₄": 1, "carboxyl O (like atom 2) of C₄H₅NO₄": 1, "OH": 2, "H₂O": 1}, "free_energy_above_it_with_no_outer_waters_kJ_per_mol": {"ωB97M-V": -17.4, "PBE0-D3(BJ)": -20.0, "r²SCAN-D4": -17.0, "LC-ωPBE-D3(BJ)": -22.4}}], "B3LYP-D4_harmonic_wavenumbers_cm⁻¹": "58 66 88 91 101 128 147 164 181 200 202 227 237 246 255 261 268 282 284 336 368 384 459 474 488 501 509 530 549 558 576 603 629 645 659 672 700 824 852 862 905 935 1030 1102 1117 1177 1214 1247 1280 1297 1370 1374 1400 1406 1601 1619 1673 1751 3064 3087 3114 3488 3521 3558 3727 3793 3797 3803 3815", "B3LYP-D4_atoms_Å": "Ti 0.000 0.000 0.000; N 0.547 1.376 1.700; C 1.682 0.876 2.498; C 1.580 1.156 3.995; C 0.484 0.396 4.705; O -0.302 -0.364 4.161; O 0.386 0.581 6.020; C 1.919 -0.609 2.181; O 1.295 -1.050 1.140; O 2.692 -1.285 2.862; H 0.765 2.298 1.316; H -0.291 1.501 2.272; H 2.589 1.383 2.136; H 2.532 0.908 4.489; H 1.417 2.232 4.170; O -1.384 -0.793 1.635; O 1.349 0.627 -1.079; O -1.314 1.235 -0.376; O -0.575 -1.474 -0.960; H -2.261 -0.381 1.631; H -1.546 2.048 0.095; H -1.046 -0.697 2.553; H 1.241 1.444 -1.592; H 1.061 1.196 6.359; H -1.134 -2.163 -0.570", "forms_compared_with_outer_waters": {"about": "Each is from its own search, and as DFT left it. Their free energies are by ωB97M-V and the learned potential's vibrations, and are unsure by about 10 kJ/mol. ", "forms": [{"form": "[Ti(C₄H₆NO₄)(OH)₃(H₂O)]", "spin": "singlet", "shape": "octahedral", "donors": {"amine N of C₄H₆NO₄": 1, "carboxyl O (like atom 2) of C₄H₆NO₄": 1, "H₂O": 1, "OH": 3}, "the_ligands'_movable_protons_are_on": {"carboxyl O (like atom 4)": 1}, "free_energy_kJ_per_mol": 0}, {"form": "[Ti(C₄H₅NO₄)(OH)₂(H₂O)]", "spin": "singlet", "shape": "octahedral", "donors": {"amine N of C₄H₅NO₄": 1, "carboxyl O (like atom 4) of C₄H₅NO₄": 1, "carboxyl O (like atom 2) of C₄H₅NO₄": 1, "OH": 2, "H₂O": 1}, "free_energy_kJ_per_mol": 6}]}, "its_clusters_with_outer_waters": [{"hydrogen_bonds_given_to_the_outer_waters": 5, "hydrogen_bonds_taken_from_them": 7, "ωB97M-V_charge_on_them_e": 0.01, "B3LYP-D4_bonds_to_the_centre_Å": {"carboxyl O (like atom 2) of C₄H₆NO₄": [2.053], "amine N of C₄H₆NO₄": [2.242], "OH": [1.795, 1.86, 1.876], "H₂O": [2.29]}, "ωB97M-V_chemical_potential_less_that_with_no_outer_waters_kJ_per_mol": -14.0}], "the_first_cluster's_B3LYP-D4_atoms_Å": "Ti 0.000 0.000 0.000; N 0.882 1.414 1.500; C 1.793 0.764 2.457; C 1.784 1.365 3.858; C 0.484 1.188 4.608; O -0.564 0.848 4.047; O 0.472 1.438 5.891; C 1.532 -0.748 2.440; O 0.928 -1.185 1.397; O 1.914 -1.480 3.366; H 1.365 2.154 0.986; H 0.099 1.861 1.982; H 2.817 0.870 2.062; H 2.603 0.944 4.454; H 1.975 2.450 3.800; O -1.584 -0.186 1.643; O 1.394 0.255 -1.101; O -1.063 1.437 -0.570; O -0.804 -1.506 -0.738; H -2.358 0.399 1.445; H -1.873 1.674 -0.079; H -1.278 0.096 2.530; H 1.948 1.081 -1.186; H 1.402 1.485 6.320; H -1.148 -2.208 -0.148; O -1.865 -2.911 1.504; H -2.766 -3.264 1.541; H -1.949 -1.941 1.661; O 2.701 2.595 -1.281; H 3.245 2.759 -0.496; H 1.878 3.133 -1.147; O -4.137 -0.940 4.233; H -3.276 -1.260 4.598; H -4.210 -1.363 3.364; O 2.606 -1.326 6.111; H 2.406 -1.291 5.151; H 1.745 -1.553 6.538; O -3.403 1.740 1.158; H -3.485 1.856 2.142; H -4.288 1.496 0.846; O 2.729 1.193 7.071; H 3.489 1.687 6.727; H 2.835 0.260 6.733; O -0.249 -3.315 3.747; H 0.566 -2.802 3.565; H -0.771 -3.272 2.914; O -1.625 -1.508 5.251; H -1.158 -2.188 4.696; H -1.302 -0.654 4.901; O 0.260 3.771 -1.028; H 0.126 4.323 -0.243; H -0.258 2.942 -0.852; O -3.206 -0.799 -1.982; H -3.192 0.168 -2.030; H -2.347 -1.030 -1.559; O -3.364 1.711 3.885; H -3.710 0.795 4.016; H -2.408 1.614 4.052; O 0.176 -1.868 7.339; H -0.524 -1.709 6.661; H 0.022 -1.196 8.020"}], "run_times": ["a search by a learned potential (OrbMol-v2, with a cheap continuum), with single points by B3LYP-D4 in C-PCM water in PySCF, 2 runs (3 to 18 atoms): 18 to 147 s each on 8 vCPUs (AMD EPYC).", "relaxation of the likeliest forms by B3LYP-D4 in C-PCM water, in PySCF, 6 runs (15 to 25 atoms): 50 to 935 s each on 8 vCPUs (AMD EPYC, Intel Xeon).", "a search by a learned potential (OrbMol-v2, with a cheap continuum), with single points and forces by B3LYP-D4 in C-PCM water in PySCF (18 atoms): 146 s on 8 vCPUs (Intel Xeon).", "relaxation of the likeliest forms by B3LYP-D4 in C-PCM water, in PySCF (3 atoms): 17 s on 4 vCPUs (AMD EPYC).", "vibrations by B3LYP-D4 in C-PCM water, in PySCF, 3 runs (3 to 12 atoms): 5 to 366 s each on 4 vCPUs (AMD EPYC).", "def2-TZVPD single points in PySCF, in four functionals in SMD water, and in ωB97M-V also in C-PCM and a vacuum, 14 runs (3 to 22 atoms): 11 to 1,131 s each on 4 vCPUs (AMD EPYC, Intel Xeon).", "vibrations by B3LYP-D4 in C-PCM water, in PySCF, 5 runs (15 to 25 atoms): 129 to 786 s each on 16 vCPUs (AMD EPYC).", "a search for forms with more bound waters by a learned potential (OrbMol-v2, with a cheap continuum), with single points by B3LYP-D4 in C-PCM water in PySCF, 2 runs (18 to 28 atoms): 66 to 121 s each on 8 vCPUs (AMD EPYC, Intel Xeon).", "a search of outer waters by a learned potential (OrbMol-v2, with a cheap continuum), 16 runs (45 to 61 atoms): 400 to 1,540 s each on 32 vCPUs (AMD EPYC, Intel Xeon).", "relaxation with outer waters by B3LYP-D4 in C-PCM water, in PySCF, 24 runs (45 to 58 atoms): 397 to 2,667 s each on 16 vCPUs (AMD EPYC, Intel Xeon).", "a search of outer waters by a learned potential (OrbMol-v2, with a cheap continuum), with a closed-shell stand-in for the centre, 10 runs (45 to 61 atoms): 612 to 2,363 s each on 32 vCPUs (AMD EPYC, Intel Xeon).", "def2-TZVPD single points in PySCF, in three functionals in SMD water, 14 runs (45 to 52 atoms): 791 to 1,430 s each on 16 vCPUs (AMD EPYC, Intel Xeon).", "vibrations with outer waters by B3LYP-D4 in C-PCM water, in PySCF, 13 runs (51 to 61 atoms): 1,324 to 3,777 s each on 32 vCPUs (AMD EPYC, Intel Xeon).", "a search by a learned potential (OrbMol-v2, with a cheap continuum), with single points by B3LYP-D4 in C-PCM water in PySCF (16 atoms): 143 s on 16 vCPUs (AMD EPYC).", "a search by a learned potential (OrbMol-v2, with a cheap continuum), with single points and forces by B3LYP-D4 in C-PCM water in PySCF, 3 runs (16 to 31 atoms): 112 to 1,359 s each on 16 vCPUs (AMD EPYC).", "def2-TZVPD single points in PySCF, in four functionals in SMD water, and in ωB97M-V also in C-PCM and a vacuum (25 atoms): 700 s on 8 vCPUs (AMD EPYC).", "def2-TZVPD single points in PySCF, in three functionals in SMD water, 2 runs (58 to 61 atoms): 889 to 1,219 s each on 32 vCPUs (AMD EPYC).", "relaxation with outer waters by B3LYP-D4 in C-PCM water, in PySCF, 2 runs (61 atoms): 1,193 to 2,372 s each on 32 vCPUs (AMD EPYC)."]}